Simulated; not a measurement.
{"formula": "Ag2GaCrO4", "space_group": "P-3m1", "property": "effective masses", "method": {"name": "r²SCAN+U without spin–orbit coupling or phonons, as the bare bands' conductivity masses, averaged over each edge's carriers at 300 K", "program": "The DFT code and BoltzTraP2 26.3.1", "known_error": "We have no test on magnets, whose masses depend strongly on the functional and the U."}, "notes": ["A carrier's mass is the harmonic mean over directions.", "The distance to the next band is the least at one k-point, among the states within 0.1 eV of the edge.", "The masses are averaged over magnetic domains.", "The moments are held in their order, which a real crystal may have lost at 300 K. Another order, even of nearly the same energy, can halve or double a heavy mass.", "The magnetic cell is 4 times as large as the crystal's primitive cell. That folds the bands, so the next band can be the same one, brought from another wavevector.", "These masses can depend strongly on the U, and with the same U two codes differed by a quarter in one of our tests. Real carriers in such a crystal may hop as small polarons, which are left out.", "The remaining notes are on the crystal's structure and ground state.", "In our tests on oxides, the gap in r²SCAN with a U missed measured ones by 0.5 eV on average, and was about as often too wide as too narrow.", "r²SCAN+U can choose the wrong magnetic order, or give one to a crystal that really has none."], "caution": "Some of these results are doubtful; see the notes after them.", "values": {"electron_mass_mₑ": 0.56, "electron_masses_by_direction_mₑ": {"in the ab plane": 0.67, "along c": 0.41}, "electron_density_of_states_mass_mₑ": 0.55, "effective_density_of_conduction_states_at_300_K_per_cm3": 1e+19, "distance_to_the_next_conduction_band_of_its_spin_eV": 0.75, "hole_mass_mₑ": 2.2, "hole_masses_by_direction_mₑ": {"in the ab plane": 2.3, "along c": 2.0}, "hole_density_of_states_mass_mₑ": 5.1, "effective_density_of_valence_states_at_300_K_per_cm3": 2.9e+20, "distance_to_the_next_valence_band_of_its_spin_eV": 0.0}, "structure": {"cell": {"a": 2.987, "c": 12.402}, "sites": [["Ag", "2d", "1/3", "2/3", 0.2504], ["Ga", "1a", 0, 0, 0], ["Cr", "1b", 0, 0, 0.5], ["O", "2d", "1/3", "2/3", 0.0808], ["O", "2d", "1/3", "2/3", 0.4194]], "relaxed_in": "r²SCAN+U (U = 1 eV on Cr)", "starting_structure": "a calculated one from the Open Quantum Materials Database"}, "ground_state": {"method": "r²SCAN+U", "program": "dft", "energy_above_hull_meV_per_atom": 0, "magnetic_order": "antiferromagnetic", "kind_of_order_is_decided_in_this_method": false}, "notes_on_the_results": {"notes": ["The gap of these bands, 1.43 eV, is well under HSE06's, 2.43, but HSE06 can overstate the gaps of such compounds, so either may be the nearer."]}, "run_times": {"this_property": ["r²SCAN+U single point with band energies, 9 runs (32 atoms, 192 k-points, spin-polarised): from 61 s (bands at 1 k-point) to 3.0 min (bands at 274 k-points) on 16 vCPUs (AMD EPYC), summing to 20 min.", "BoltzTraP2, band interpolation and Boltzmann transport (32 atoms, 14 bands, 792 irreducible k-points): 34 s on 4 vCPUs (AMD EPYC).", "Together these used 5.5 vCPU-hours."]}}